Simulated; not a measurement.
{"formula": "GaAl4Sb5", "space_group": "Imm2", "property": "point defect", "of": {"defect": "Mg on Ga's site"}, "method": {"name": "DD-RSH-CAM supercell at one k-point, with the atoms held where r²SCAN+rVV10 left them after a search in PBEsol, and corrected for its size", "program": "VASP 6.6.1, with our DFT code for the band gap and the permittivities, and pydefect 0.10.1 for the correction", "known_error": "Four deep acceptors' levels were 0.4 to 1.2 eV deeper than measured."}, "notes": ["Charges from +1 to −1 were calculated, in a supercell of 50 atoms whose images lie 10.7 Å apart. There, at one mean-value k-point, away from Γ, VASP relaxed six defect structures with PBEsol, and then, with r²SCAN+rVV10, the best at each charge that the defect held. A relaxation stops, often at its first step in the second functional, once it is predicted to gain under 4 meV more in the first or 8 meV in the second, and that gain is counted. One that runs out of steps may have up to 50 meV left. The size correction (after Kumagai and Oba) uses a static permittivity of 12.2 to 12.3 by axis.", "Only the nearest neighbours are listed, so longer bonds may be left out.", "A shallow level's depth isn't the hybrid's own, since the model takes its mass and permittivity from the study in r²SCAN.", "The remaining notes are on the crystal's structure and ground state.", "The gap in r²SCAN+rVV10 is typically 20 to 30% too narrow, by our tests.", "With spin–orbit coupling a gap in r²SCAN+rVV10 is usually too narrow, so it needn't be nearer the real one than the gap without."], "caution": "Some of these results are doubtful; see the notes after them.", "values": {"host_band_gap_eV": 1.64, "stable_charges": [0, -1], "transition_levels": [{"charges": "0/-1", "above_valence_band_eV": 0.03, "below_conduction_band_eV": 1.61, "kind": "shallow acceptor"}]}, "structure": {"cell": {"a": 4.35, "b": 21.729, "c": 6.142}, "sites": [["Ga", "2a", 0, 0, 0], ["Al", "4d", 0, 0.1996, 0.0005], ["Al", "4d", 0, 0.4004, 0.0001], ["Sb", "2b", 0, 0.5, 0.7476], ["Sb", "4d", 0, 0.0994, 0.7503], ["Sb", "4d", 0, 0.2999, 0.7506]], "relaxed_in": "r²SCAN+rVV10", "starting_structure": "a calculated one from the Materials Project"}, "ground_state": {"method": "r²SCAN+rVV10", "program": "our DFT code", "energy_above_hull_meV_per_atom": 1, "magnetic_order": "none"}, "notes_on_the_results": {"notes": ["VASP then ran DD-RSH-CAM on two of the defect's structures and on the perfect cell, with the atoms held. Those are the states that were stable in r²SCAN or might become so, and the hybrid hasn't tested any other charge. The valence-band top is the perfect cell's highest level, moved by r²SCAN's step from its k-point to the true top, and the gap of 1.6 eV is DD-RSH-CAM's by our DFT code. These values leave out spin–orbit coupling, which narrows the ground state's gap by 0.22 eV. DD-RSH-CAM's share of exact exchange falls from 100% at short range to 9% at long range, which is the inverse of the crystal's electronic permittivity, and is half way between at 0.4 Å.", "As the Fermi level rises through the gap, the defect's charge goes from 0 to −1. (0/−1) is shallow: no deeper state of its hole was found, and a hydrogen-like model with a calculated band mass of 0.33 free-electron masses binds it by roughly 0.031 eV. No positive state was found to be stable in the gap.", "Counting from the valence-band top, the study from r²SCAN+rVV10's energies, in HSE06's gap of 1.6 eV, has (0/−1) shallow, about 0.031 eV from the valence-band top by a hydrogen-like model.", "At a charge of −1, it has 4 Sb at 2.74 Å, where Ga had 4 Sb at 2.65 Å.", "In DD-RSH-CAM some of the charge is in a band at a charge of 0, so that state is left out.", "These further numbers aren't settled. A state at a charge of 0 isn't counted, since some of the charge is in a band. If it is counted, then by DD-RSH-CAM's own states, at 0 and −1, (0/−1) lies 0.21 eV above the valence-band top. The energy of so spread a hole depends on the cell. At its one k-point, the perfect crystal's highest filled level lies 0.14 eV below the valence-band top, and the hole gains up to 0.15 eV by exchange with itself."]}, "run_times": {"this_property": ["Our DFT code, r²SCAN DFPT permittivity and Born charges with their ground state (10 atoms, 64 k-points, 432-point k-mesh for the density and further k-points of its own for the field's response): 61 s on 16 vCPUs (Intel Xeon).", "Our DFT code, RPA@r²SCAN dielectric matrix at one q-point with its ground state (10 atoms, 4 k-points, 1,211 empty bands, 150 eV screening cutoff): 42 s on 16 vCPUs (AMD EPYC).", "Our DFT code, DD-RSH-CAM single point (10 atoms, 64 k-points): 2.1 min on 16 vCPUs (AMD EPYC).", "Our DFT code, DD-RSH-CAM's screened stand-in single point with band energies (10 atoms, 64 k-points, bands at 5 k-points): 3.5 min on 16 vCPUs (AMD EPYC).", "Our DFT code, r²SCAN single point, 2 runs (10 atoms): 7 s (36 k-points) and 18 s (200 k-points) on 4 vCPUs (Intel Xeon).", "Our DFT code, r²SCAN single point with band energies, 4 runs (10 atoms): from 9 s (36 k-points, bands at 10 k-points) to 20 s (36 k-points, bands at 62 k-points) on 4 vCPUs, summing to 60 s.", "Our DFT code, HSE06 single point with band energies (10 atoms, 64 k-points, bands at 3 k-points): 2.0 min on 16 vCPUs (AMD EPYC).", "Our DFT code, r²SCAN DFPT Γ-point phonons, permittivity and Born charges with their ground state (10 atoms, 64 k-points, 432-point k-mesh for the density and further k-points of its own for the field's response): 2.0 min on 16 vCPUs (AMD EPYC).", "pydefect, finite-size charge corrections, 6 runs: 2 to 3 s each on 4 vCPUs, summing to 16 s.", "Its runs, timed or not, include those on the perfect crystal, and the semilocal search for the defect's structures."]}}